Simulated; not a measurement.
{"formula": "Mn2Pd9In", "space_group": "P4/mmm", "property": "Bader charges", "method": {"name": "r²SCAN, with Bader's analysis of the density", "program": "our DFT code", "known_error": "In our tests on over 100 crystals, our DFT code's and VASP's mean charges of an element differed by 0.01 e in the median, and by about 0.3 e at most, in perchlorates, where our DFT code's match a calculation with all the electrons."}, "notes": ["A Bader charge is not an oxidation state: in a salt it's usually smaller, and in an alloy it also counts how the atoms share the space.", "Our own script averages the atoms' charges, and gives any maximum of the density on a bond between two like atoms of a non-metal or metalloid to those atoms.", "Electrons between the atoms, as in an electride, count as an atom's unless the density has a maximum there.", "The remaining notes are on the crystal's structure and ground state.", "r²SCAN can give a metal moments that are too large, or that the real one lacks, and can choose the wrong order."], "caution": "The crystal's structure or ground state is in some doubt; see the notes after the results.", "structure": {"cell": {"a": 3.934, "c": 11.795}, "sites": [["Mn", "2g", 0, 0, 0.3357], ["Pd", "1c", 0.5, 0.5, 0], ["Pd", "2e", 0, 0.5, 0.5], ["Pd", "2h", 0.5, 0.5, 0.3371], ["Pd", "4i", 0, 0.5, 0.1733], ["In", "1a", 0, 0, 0]], "relaxed_in": "r²SCAN", "starting_structure": "a calculated one from the Alexandria database"}, "values": {"mean_charges_e": {"Mn": 0.97, "Pd": -0.31, "In": 0.84}, "mean_basin_volumes_Å3": {"Mn": 10.9, "Pd": 16.3, "In": 14.4}}, "ground_state": {"method": "r²SCAN", "program": "our DFT code", "energy_above_hull_meV_per_atom": 13, "magnetic_order": "ferromagnetic", "kind_of_order_is_decided_in_this_method": false}, "notes_on_the_results": {"notes": ["The remaining notes are on the crystal's structure and ground state.", "The magnetic order is undecided, since the lowest states are too close to rank with confidence."]}, "run_times": {"this_property": ["Our DFT code, r²SCAN single point with Bader charges (12 atoms, 648 k-points, spin-polarised): 37 s on 16 vCPUs (AMD EPYC)."]}}